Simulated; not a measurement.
{"formula": "Ti5TaIr6", "space_group": "Immm", "property": "plasma frequency and Fermi velocity", "method": {"name": "r²SCAN", "program": "The DFT code and BoltzTraP2 26.3.1", "known_error": "In our tests on 28 metals, its plasma frequencies missed the measured ones by 13% in the median and were mostly too high, most of all in the magnets Fe and FeSn, at 1.7 and 2.6 times the measured."}, "notes": ["BoltzTraP2 interpolated the bands from 192 irreducible k-points. The sums over the Fermi surface are at 300 K, without spin–orbit coupling. The plasma frequency is Drude's, unscreened. All electrons are taken to have one mean free path λ, which isn't calculated. Correlations that make electrons heavier are left out."], "structure": {"cell": {"a": 4.191, "b": 7.008, "c": 12.238}, "sites": [["Ti", "2a", 0, 0, 0], ["Ti", "4i", 0, 0, 0.3533], ["Ti", "4j", 0.5, 0, 0.1843], ["Ta", "2d", 0.5, 0, 0.5], ["Ir", "4h", 0, 0.2835, 0.5], ["Ir", "8l", 0, 0.2293, 0.1676]], "relaxed_in": "r²SCAN", "starting_structure": "a calculated one from the Alexandria database"}, "values": {"plasma_frequency_eV": 3.52, "rms_fermi_velocity_1e5_m_per_s": 3.52, "resistivity_times_mean_free_path_1e-16_ohm_m2": 17.3, "lowest_plasma_frequency_eV": 3.46, "highest_plasma_frequency_eV": 3.56, "resistivity_times_mean_free_path_along_best_axis_1e-16_ohm_m2": 15.0, "resistivity_times_mean_free_path_along_worst_axis_1e-16_ohm_m2": 19.2}, "ground_state": {"method": "r²SCAN", "program": "dft", "energy_above_hull_meV_per_atom": 0, "magnetic_order": "none"}, "notes_on_the_results": {"notes": ["The plasma frequency is 3.56 eV along b, 3.54 along a and 3.46 along c, with a root mean square of 3.52. On their own k-mesh, these sums have 0.57 states per eV and atom at the Fermi level.", "The resistivity times λ is 15.0 × 10⁻¹⁶ Ω m² along b, 18.2 along a and 19.2 along c, with a harmonic mean of 17.3."]}, "run_times": {"this_property": ["r²SCAN single point with band energies, 3 runs (12 atoms, 240 k-points): from 8 s (bands at 93 k-points) to 16 s (bands at 192 k-points) on 16 vCPUs (AMD EPYC), summing to 37 s.", "BoltzTraP2, band interpolation and Boltzmann transport, 2 runs (12 atoms, 7 bands): 7 s (192 irreducible k-points) and 8 s (93 irreducible k-points) on 4 vCPUs (AMD EPYC).", "Together these used 11 vCPU-minutes."]}}